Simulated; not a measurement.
{"formula": "CoP2", "space_group": "P2_1/c", "property": "relaxed structure and ground state", "method": {"name": "r²SCANh", "program": "dft", "in_general": "The crystal is relaxed with density functional theory in a plane-wave PAW code, using r²SCANh, a hybrid of r²SCAN with a tenth of exact exchange, with spin. DFT starts from a learned potential's guess (PET-MAD or PET-OMat) where that lies near the starting structure, and from the starting structure too where the guess goes far. A few collinear magnetic orders are tried wherever a moment survives, and the relaxation keeps the starting symmetry unless such an order lowers it. All this is at 0 K, for perfectly ordered crystals, without zero-point energy, spin–orbit coupling, a Hubbard U or long-range dispersion forces. Here r²SCAN relaxes each crystal first and searches its magnetic orders. r²SCANh then relaxes it again on a coarser k-mesh, and its energy is corrected to the usual mesh by the change that r²SCAN shows between the two. That leaves an error of about 2 meV per atom in an insulator, and up to 20 in a metal. Where both functionals give a crystal no moments and a gap of over 0.15 eV, and r²SCAN shows that the coarser mesh displaces its structure, that is corrected in the same way.", "caveats": ["The hcp Co that was compared keeps the crystal's symmetry. In our tests in HSE06, a state of its d orbitals with lower symmetry lay up to 0.11 eV per atom below that, though still above fcc Co.", "If this gap lies between the filled and the empty d levels of Co, a hybrid may overstate it, since in pyrite HSE06 sets such levels over 1 eV farther apart than GW does (Zhang and Jiang, 2021, Front. Chem. 9, 747972)."]}, "notes": ["The hcp Co that was compared keeps the crystal's symmetry. In our tests in HSE06, a state of its d orbitals with lower symmetry lay up to 0.11 eV per atom below that, though still above fcc Co."], "values": {"volume_Å3_per_atom": 12.77, "density_g_per_cm3": 5.24, "formation_energy_eV_per_atom": -0.462, "band_gap_eV": 0.89, "least_direct_gap_eV": 0.89, "magnetic_order": "none"}, "structure": {"cell": {"a": 5.501, "b": 5.511, "c": 5.564, "beta": 114.76}, "sites": [["Co", "4e", 0.2281, 0.002, 0.2128], ["P", "4e", 0.1602, 0.1278, 0.8187], ["P", "4e", 0.3418, 0.6261, 0.1336]], "relaxed_in": "r²SCANh", "starting_structure": "a measured one from the Crystallography Open Database", "before_relaxation": {"space_group": "P2_1/c", "cell": {"a": 5.551, "b": 5.549, "c": 5.614, "beta": 114.71}, "sites": [["Co", "4e", 0.2292, 0.0012, 0.2141], ["P", "4e", 0.1617, 0.1279, 0.818], ["P", "4e", 0.341, 0.6267, 0.1352]]}}, "measured": ["Measured at an unlisted temperature: a = 5.551 Å, b = 5.549 Å, c = 5.614 Å and β = 114.71° (Jeitschko et al., Journal of Solid State Chemistry 52, 320, 1984; COD 1536136). The relaxed volume is 2.5% smaller. In the measured cell, the relaxed fractional coordinates put every atom within 0.02 Å of its measured place."], "notes_on_the_results": {"notes": ["Relaxed CoP₂: space group P2_1/c, 12 atoms in the primitive cell, 12.77 Å³ per atom, 5.24 g/cm³", "Neighbours: Co has 6 P at 2.18 to 2.27 Å and 1 Co at 2.63 Å [CoP₆ octahedron, angles 80 to 106°]. P1 has 3 Co (1 at 2.18, 1 at 2.19 and 1 at 2.20 Å) and 1 P at 2.21 Å. P2 has 1 P at 2.21 Å and 3 Co (2 at 2.26 and 1 at 2.27 Å).", "Formation energy: −0.462 eV per atom, from ferromagnetic fcc Co (space group Fm-3m; r²SCANh puts this form 136 meV per atom lower than hcp Co) and black P (space group Cmce; measured enthalpies start from red P or else from white P, which lies higher).", "Magnetism: no moments. No lower state with moments came from a search in r²SCAN, or from a start with high spins in r²SCANh.", "r²SCAN had relaxed the crystal to 12.93 Å³ per atom.", "Band gap (r²SCANh): 0.89 eV, direct, at the zone-boundary point k = (0.5, 0, 0). If this gap lies between the filled and the empty d levels of Co, a hybrid may overstate it, since in pyrite HSE06 sets such levels over 1 eV farther apart than GW does (Zhang and Jiang, 2021, Front. Chem. 9, 747972). On this structure r²SCAN's gap is 0.55 eV, and direct. Here k is in the reciprocal axes of the conventional cell."]}, "run_times": {"this_calculation": ["The learned potential PET-OMat, first guess at the structure, which DFT may not use (12 atoms): 7 s on 4 vCPUs (Intel Xeon).", "r²SCAN single point, 5 runs (12 atoms): from 5 s (48 k-points) to 12 s (256 k-points) on 4 vCPUs (AMD EPYC), summing to 46 s.", "r²SCAN relaxation (12 atoms, 128 k-points, 5 steps): 8 s on 16 vCPUs (Intel Xeon).", "r²SCANh single point, 3 runs (12 atoms): from 18 s (48 k-points) to 39 s (48 k-points, spin-polarised) on 16 vCPUs, summing to 81 s.", "r²SCANh single point (12 atoms, 48 k-points, spin-polarised): 2.4 min on 16 vCPUs (AMD EPYC).", "r²SCANh relaxation (12 atoms, 48 k-points, 6 steps): 52 s on 16 vCPUs (AMD EPYC).", "r²SCAN single point with band energies, 2 runs (12 atoms, 144 k-points): 7 s (bands at 76 k-points) and 8 s (bands at 243 k-points) on 16 vCPUs (AMD EPYC).", "r²SCANh single point with band energies (12 atoms, 90 k-points, bands at 6 k-points): 32 s on 16 vCPUs (Intel Xeon).", "Together these used 93 vCPU-minutes."]}}